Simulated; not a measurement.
{"property": "capture of carriers at a defect's level", "host": "monoclinic HfO₂", "formula": "HfO2", "space_group": "P2_1/c", "defect": "Sr on a site of Hf next to an interstitial H", "symbol": "Sr_Hf–H_i", "level": "(0/-1)", "series": ["Capture at the levels of Sr_Hf–H_i in monoclinic HfO₂", "Capture at the (0/-1) level of Sr_Hf in monoclinic HfO₂, alone and with a neighbouring defect", "Capture at the (0/-1) level of H_i in monoclinic HfO₂, alone and with a neighbouring defect"], "method": "Every value is calculated by DFT, and not measured, in our plane-wave PAW DFT code. Each is under its method's name: the screened hybrid HSE06; DD-r²SCAN, which is r²SCAN with a share of 1/ε∞ = 0.22 of unscreened exact exchange; the middle-range hybrid HISS; or plain r²SCAN, whose gap is too narrow. The cell has 144 sites, on r²SCAN's lattice, with one mean-value k-point and smooth cutoffs centred on 510 eV (HSE06 and HISS) and 540 eV (DD-r²SCAN and r²SCAN). Each charge's start came from a search of many sites, shapes and spins in r²SCAN and HSE06, on an earlier build, or from further HSE06 relaxations that bettered it. HSE06 relaxed those starts. To find two states that a downhill path joins, one charge's structure is then given the other charge and relaxed. Each method relaxed both states at those spins, and followed each along the line through the minima, with closed shells kept unpolarised. Lower electronic states were searched for at both minima's structures, and not at the other points. The points take a looser SCF tolerance than the default, which moved a test's energy by under 0.2 meV. Where the carrier leaves its orbital on the defect, the difference of the two curves is extended as a straight line. Levels have Kumagai and Oba's correction (Phys. Rev. B 89, 195205), and count from that method's own band edges. The ions beyond the cell are added, as a second vibration that a point charge displaces, to the relaxation energies, Huang–Rhys factors, light, barriers and cross-sections. Cross-sections follow Alkauskas, Yan and Van de Walle (Phys. Rev. B 90, 075202), on each method's anharmonic curves. All take HSE06's electron–phonon coupling with the bands within 26 meV of the edge, uncorrected for the cell's charge, and a point charge's Sommerfeld factor at HSE06's harmonic mean mass. That analysis is by our own code. There is no spin–orbit coupling, dispersion term, vibrational entropy or narrowing of the gap by vibrations.", "lab_check": {"result": "This kind missed most of the marks that were set before it was compared with measurements. Only its levels passed. The figures are HSE06's, mostly for Si, Ge and GaN, and no gate oxide or silicon nitride was checked.", "levels": "Passed in HSE06 and DD-r²SCAN, and missed in the other two. 55 of 57 were found, and missed by 0.13 eV on average (10% of the gap), and by up to 0.67. DD-r²SCAN's missed by 0.13, HISS's by 0.18 and r²SCAN's by 0.28. Differences within a host missed by 0.14 eV, which is 90% of their mean size, though those over 0.2 eV had the right sign in 93% of pairs. The only three in oxides (Ga₂O₃ and ZnO) were all about 0.4 eV too shallow (34 to 71% of their depth). HSE06's gaps of GaN and AlN are 8% too narrow, and the other hybrids' 5 to 16% too wide. Oxides' gaps may be further off.", "relaxation_energies": "Missed. 20 were too large by 0.17 eV on average (53% of the measured mean), as an offset and not a factor, and the other hybrids' were larger still. In GaN about 0.07 eV of that comes from how the measured ones are defined. Changes within a host were good to 28%, and those over 0.1 eV had the right sign in 96% of pairs. Ten phonon energies were 37% too low, largely as they leave out the ions beyond the cell.", "light": "Missed. All 16 energies were too low, by 0.45 eV on average (17%; DD-r²SCAN's missed by 12% and HISS's by 11%) and by up to 1.3 in ZnO, though changes over 0.2 eV within a host all had the right sign. Ten widths in GaN were within 11% on average, but their order was unreliable.", "cross_sections": "Missed badly. 30 of 44 got a value. The 16 that release under three times their relaxation energy were off by a median factor of 10, and by up to 10⁵. The other 14 were off by a median factor of about 6,000, and by up to 10¹⁰ or more, nearly all too low, as were all 7 at attractive centres.", "barriers": "Missed. The cross-sections' own had a value for only 11, which missed by 0.02 eV on average, or as much as their size. Of the 16 classical barriers on the curves, 8 were under 0.1 eV, and the rest were 0.12 to 2.3 eV. So a high barrier or a small cross-section here doesn't show that the real capture is slow."}, "known_error": "A random sample, of 69 levels of 25 defects, was repeated in HSE06 in a cell about twice as large, at one k-point. In gaps over 2 eV the levels moved by 0.3% of the gap on average, the relaxation energies by 1.5% of their mean and the barriers by 5% of theirs. In narrower gaps those were 1.3%, 7% and 27%, the last mostly in a few cases. Cross-sections typically moved under twofold, but at worst by over 10⁵ (in Ge). By the later, fuller set of those repeats, about one in nine distances between the minima, and one in seven Huang–Rhys factors, moved by 10% or more. Searching 26 crossings in all coordinates changed their barriers by about 20% of their mean, and lowered 5 by over 0.1 eV. In a small cell, VASP's HSE06 repeated 172 sums of the two relaxation energies to 0.3% of their mean in the wider gaps, and to 0.5% in the narrower. In one more it ended in another electronic state, and was 55% higher. A barrier that rests on an extended curve is rough. Searching 61 defects again, with three times the random moves, found a lower state at 7 of their 183 stable charges (4%).", "definitions": "Q is the mass-weighted distance along the straight line from the higher charge's minimum (x = 0) to the lower's (x = 1). A charge's relaxation energy is its energy at the other's structure above its own minimum. Its phonon energy is from the cell's curvature along Q about that minimum, and its Huang–Rhys factor counts the phonons in its relaxation. A barrier on the curves is the least classical energy at which the two states meet, with the carrier at its band's edge. Tunnelling or a crossing off the line can make a real activation energy far lower, and a repulsive centre's field adds to it. Marcus's is (released − λ)²/4λ, for the mean relaxation energy λ, where the two are within twofold. A capture is inverted if it releases more than the final charge's relaxation energy. Light's energies are vertical ones, between the level and that band's edge. They're given where they lie in the gap and both charges keep the carrier on the defect, and don't show that it glows. A width is at half height, for a Gaussian. It takes one vibration along the line for all those in the cell, and so is narrower than they would give wherever soft and stiff ones both take part. A cross-section is for direct capture by many phonons alone, into one final structure, and is the coefficient over √(3kT/m), with the density-of-states mass. It leaves out capture through excited or hydrogen-like states, other vibrations, Auger capture and light, so a real one can be far larger. The carrier is taken to be in its band, though many oxides trap holes by themselves. A host's atom between the sites, with an empty site beside it, has sometimes just swung aside by about 1 Å, with its bonds whole. A small v is a vacancy.", "notes_with_values_in_HSE06_unless_they_name_another_method": ["In this host HSE06 traps a hole with no defect, about 0.11 eV from its band's edge. So a defect binds one only by as much as its level is deeper than that.", "Some of these results are doubtful; see the notes after them."], "band_gap_eV": {"HSE06": 5.72, "DD-r²SCAN": 6.58, "HISS": 6.58, "r²SCAN": 4.59}, "level_above_valence_band_eV": {"HSE06": 0.94, "DD-r²SCAN": 1.39, "HISS": 1.4, "r²SCAN": 0.28}, "distance_between_the_minima_u½Å": {"HSE06": 3.64, "DD-r²SCAN": 3.61, "HISS": 3.53, "r²SCAN": 3.49}, "longest_move_of_an_atom_Å": {"HSE06": 0.23, "DD-r²SCAN": 0.23, "HISS": 0.23, "r²SCAN": 0.21}, "part_of_each_relaxation_energy_from_ions_beyond_the_cell_eV": 0.28, "states": [{"charge": 0, "net_spin_μB": 1, "structure_in_HSE06": "One Sr lies on a 7-fold site of Hf, with 7 O at 2.30 to 2.49 Å and 1 H at 2.75 Å. One H lies between the sites, with 1 O at 0.97 Å. Those two atoms are 2.75 Å apart.", "relaxation_is_a_rough_one_from_an_extended_curve_in": "HSE06, DD-r²SCAN and r²SCAN", "relaxation_energy_eV": {"HSE06": 1.26, "DD-r²SCAN": 1.37, "HISS": 1.43, "r²SCAN": 0.91}, "phonon_energy_meV": {"HSE06": 27, "DD-r²SCAN": 28, "HISS": 30, "r²SCAN": 24}, "Huang_Rhys_factor": {"HSE06": 39.0, "DD-r²SCAN": 42.0, "HISS": 42.0, "r²SCAN": 30.0}}, {"charge": -1, "net_spin_μB": 0, "structure_in_HSE06": "One Sr lies on a 7-fold site of Hf, with 7 O at 2.26 to 2.46 Å and 1 H at 2.76 Å. One H lies between the sites, with 1 O at 0.97 Å. Those two atoms are 2.76 Å apart.", "relaxation_energy_eV": {"HSE06": 1.64, "DD-r²SCAN": 1.69, "HISS": 1.75, "r²SCAN": 1.4}, "phonon_energy_meV": {"HSE06": 29, "DD-r²SCAN": 29, "HISS": 30, "r²SCAN": 27}, "Huang_Rhys_factor": {"HSE06": 51.0, "DD-r²SCAN": 51.0, "HISS": 52.0, "r²SCAN": 45.0}}], "electron_capture": {"reaction": "Sr_Hf–H_i(0) + e⁻ → Sr_Hf–H_i(-1)", "centre": "neutral", "energy_released_eV": {"HSE06": 4.78, "DD-r²SCAN": 5.19, "HISS": 5.18, "r²SCAN": 4.3}, "Marcus's_barrier_eV": {"HSE06": 1.92, "DD-r²SCAN": 2.2, "HISS": 2.02, "r²SCAN": 2.14}, "emitted_light_eV": {"HSE06": 3.14, "DD-r²SCAN": 3.5, "HISS": 3.43, "r²SCAN": 2.9}, "its_width_at_0_K_eV": {"HSE06": 0.62, "DD-r²SCAN": 0.63, "HISS": 0.65, "r²SCAN": 0.59}, "direct_multiphonon_cross_section_at_300_K_cm²": {"HSE06": "under 1e-24", "DD-r²SCAN": "under 1e-24", "HISS": "under 1e-24", "r²SCAN": "under 1e-24"}, "in_HSE06": {"coupling_eV_per_u½Å": 0.016, "coupling_taken_at": "Sr_Hf–H_i(0)", "Sommerfeld_factor_at_300_K": 1.0}}, "hole_capture": {"reaction": "Sr_Hf–H_i(-1) + h⁺ → Sr_Hf–H_i(0)", "centre": "attractive", "energy_released_eV": {"HSE06": 0.94, "DD-r²SCAN": 1.39, "HISS": 1.4, "r²SCAN": 0.28}, "barrier_rests_on_an_extended_curve_in": "HSE06, DD-r²SCAN and r²SCAN", "barrier_on_the_curves_eV": {"HSE06": 0.02, "DD-r²SCAN": 0.0, "HISS": 0.0}, "Marcus's_barrier_eV": {"HSE06": 0.04, "DD-r²SCAN": 0.0, "HISS": 0.01, "r²SCAN": 0.16}, "absorbed_light_that_frees_the_carrier_eV": {"HSE06": 2.58, "DD-r²SCAN": 3.08, "HISS": 3.15, "r²SCAN": 1.69}, "doubts_on_the_cross_section": "A value over 1.4e-14 cm² passes what s-wave scattering allows at 300 K, so it only shows that the capture is very fast.", "direct_multiphonon_cross_section_at_300_K_cm²": {"HSE06": 2.4e-14, "DD-r²SCAN": 5.6e-14, "HISS": 5.5e-14, "r²SCAN": 6.3e-16}, "its_range_among_the_hybrids_in_decades": 0.4, "in_HSE06": {"coupling_eV_per_u½Å": 0.0091, "coupling_taken_at": "Sr_Hf–H_i(0)", "Sommerfeld_factor_at_300_K": 15.0, "coefficient_at_300_K_cm³_per_s": 1.6e-07, "cross_section_cm²": {"150 K": 4.4e-14, "450 K": 1.6e-14}, "its_activation_energy_near_300_K_eV": -0.02}}, "agreement_between_methods": {"the_level_lies": {"in the gap's lower half": "HSE06, DD-r²SCAN, HISS and r²SCAN"}, "the_lower_barrier_on_the_curves_is": {"the hole's": "HSE06, DD-r²SCAN, HISS and r²SCAN"}, "the_electron's_capture_is": {"inverted": "HSE06, DD-r²SCAN, HISS and r²SCAN"}, "the_hole's_capture_is": {"not inverted": "HSE06, HISS and r²SCAN", "inverted": "DD-r²SCAN"}, "range_of_λ_among_the_hybrids_as_percent_of_its_mean": 9}, "atoms_in_HSE06": {"orbital_that_takes_the_carrier": "By Löwdin's projections at x = 0.5 and one k-point, which can make like atoms differ, it has 48% on O5 (mostly p) and 32% on O11 (mostly p), and 7% on the half of the atoms that is furthest from the defect.", "bonds_and_near_distances_that_change_most_Å_from_0_to_-1": ["O5–O11 2.09 → 2.42", "Hf4–O13 2.105 → 2.240", "O11–Hf5 2.181 → 2.064", "O5–Sr1 2.356 → 2.259", "Hf3–O12 2.073 → 2.161", "Hf4–O5 2.035 → 1.947", "Hf4–O11 2.422 → 2.347"], "columns": "atom | place at x = 0, in Å from the defect's middle | move to x = 1, in Å | moments at x = 0 and 1, in μB | Bader charges likewise", "nearest_atoms": ["Sr1 | -0.32 1.34 0.04 | -0.09 -0.04 0.00 | 0.03 0.00 | 1.61 1.59", "H1 | 0.32 -1.34 -0.04 | 0.01 -0.03 -0.01 | 0.00 0.00 | 0.59 0.59", "O1 | 0.75 -0.65 -0.56 | -0.01 -0.01 0.00 | 0.00 0.00 | -1.32 -1.32", "O2 | 1.34 -2.96 0.34 | 0.01 0.00 -0.01 | 0.00 0.00 | -1.37 -1.38", "O3 | -1.03 -2.57 -1.35 | 0.00 -0.01 0.00 | 0.00 0.00 | -1.42 -1.42", "O5 | 1.84 2.19 0.40 | -0.23 0.03 -0.01 | 0.53 0.00 | -1.03 -1.35", "O7 | 0.41 0.48 2.15 | 0.00 -0.01 0.00 | 0.00 0.00 | -1.35 -1.35", "O8 | -1.43 -2.48 1.25 | 0.01 -0.01 0.00 | 0.00 0.00 | -1.42 -1.42", "O9 | -2.06 -0.03 1.14 | -0.05 -0.03 0.02 | 0.01 0.00 | -1.40 -1.41", "O10 | -1.56 0.04 -1.69 | -0.03 -0.02 -0.02 | 0.00 0.00 | -1.40 -1.40", "Hf2 | 0.01 -1.05 -2.61 | -0.01 0.00 0.00 | 0.00 0.00 | 2.77 2.76", "Hf3 | 2.06 1.52 2.38 | 0.00 0.06 -0.12 | 0.00 0.00 | 2.74 2.75", "Hf4 | 2.55 3.88 -0.48 | -0.02 -0.12 0.10 | 0.00 0.00 | 2.76 2.75", "O11 | 3.67 2.66 1.29 | 0.13 0.06 0.01 | 0.38 0.00 | -1.17 -1.41", "O12 | 2.75 0.09 3.71 | 0.00 0.02 -0.04 | 0.00 0.00 | -1.40 -1.41", "Hf5 | 4.29 4.21 2.69 | 0.01 -0.03 -0.02 | 0.02 0.00 | 2.77 2.76", "O13 | 3.60 5.32 -1.59 | 0.00 -0.01 0.02 | 0.00 0.00 | -1.41 -1.41"]}, "curves_in_HSE06": {"columns": "x | Q in u½Å | the cell's energy in eV above its own minimum, of Sr_Hf–H_i(0) | of Sr_Hf–H_i(-1). Brackets mark a point that the curve leaves out, as one charge's electrons are changing their state there or before it, and a dash one that wasn't obtained.", "points": ["-1.34 | -4.86 | 2.620 | (7.990)", "-1.01 | -3.67 | 1.421 | 5.900", "-0.69 | -2.49 | 0.620 | 4.054", "-0.36 | -1.30 | 0.159 | 2.561", "0.00 | 0.00 | 0.000 | 1.356", "0.25 | 0.91 | 0.071 | 0.750", "0.50 | 1.82 | 0.268 | 0.329", "0.75 | 2.73 | 0.564 | 0.081", "1.00 | 3.64 | (0.792) | 0.000", "1.33 | 4.83 | (0.923) | 0.136", "1.69 | 6.14 | (1.366) | 0.597", "2.06 | 7.48 | (2.146) | 1.399", "2.45 | 8.89 | (3.322) | 2.600"]}, "host_crystal": {"primitive_cell_Å": ["5.1136 0.0000 -0.0068", "0.0000 5.1816 0.0000", "-0.8647 0.0000 5.2237"], "supercell_matrix": [[-1, 2, -1], [1, 2, 1], [2, -1, -1]], "nearest_image_Å": 12.4, "means_over_directions_in_r²SCAN": {"optical_permittivity": 4.55, "static_permittivity": 17.6, "mean_longitudinal_optical_phonon_meV": 83}, "masses_of_one_band_and_valley_in_HSE06": {"electron": {"density_of_states": 1.6, "harmonic_mean": 1.3}, "hole": {"density_of_states": 3.1, "harmonic_mean": 2.7}}}, "notes_on_the_results": {"notes_with_values_in_HSE06_unless_they_name_another_method": ["Sr_Hf–H_i(0) is never the lowest charge (a negative U), by at least 0.03 eV: +1 and -1 are equal at 0.97 eV from the valence band's edge."]}, "run_times": ["HSE06 relaxation and search for lower electronic states in our DFT code, 3 runs (145 atoms): 27 to 32 s each on one H200.", "HSE06 in our DFT code: both charges' relaxations, the points of both curves, and the searches for lower electronic states (145 atoms): 244 s on one H200.", "HSE06 relaxation of the perfect supercell, and band edges in the primitive cell, in our DFT code (144 atoms): 19 s on one H200.", "HSE06 electron–phonon couplings with the band edges in our DFT code (145 atoms): 108 s on one H200.", "DD-r²SCAN in our DFT code: both charges' relaxations, the points of both curves, and the searches for lower electronic states (145 atoms): 307 s on one H200.", "DD-r²SCAN relaxation of the perfect supercell, and band edges in the primitive cell, in our DFT code (144 atoms): 17 s on one H200.", "HISS in our DFT code: both charges' relaxations, the points of both curves, and the searches for lower electronic states (145 atoms): 321 s on one H200.", "HISS relaxation of the perfect supercell, and band edges in the primitive cell, in our DFT code (144 atoms): 49 s on one H200.", "r²SCAN in our DFT code: both charges' relaxations, the points of both curves, and the searches for lower electronic states (145 atoms): 1,116 s on 32 vCPUs (AMD EPYC).", "r²SCAN relaxation of the perfect supercell, and band edges in the primitive cell, in our DFT code (144 atoms): 20 s on 32 vCPUs (AMD EPYC)."]}